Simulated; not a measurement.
{"formula": "CeCu2P2", "space_group": "P-3m1", "property": "Bader charges", "method": {"name": "r²SCAN, with Bader's analysis of the density", "program": "our DFT code", "known_error": "In our tests on over 100 crystals, our DFT code's and VASP's mean charges of an element differed by 0.01 e in the median, and by about 0.3 e at most, in perchlorates, where our DFT code's match a calculation with all the electrons."}, "notes": ["A Bader charge is not an oxidation state: in a salt it's usually smaller, and in an alloy it also counts how the atoms share the space.", "Our own script averages the atoms' charges, and gives any maximum of the density on a bond between two like atoms of a non-metal or metalloid to those atoms.", "The remaining notes are on the crystal's structure and ground state.", "r²SCAN leaves the 4f electron of trivalent Ce at the Fermi level, which can make an insulator a metal. A partly filled 4f shell has several states in r²SCAN, and a calculation can end in one that is up to 0.1 eV per atom above the lowest."], "caution": "The crystal's structure or ground state is in some doubt; see the notes after the results.", "structure": {"cell": {"a": 3.945, "c": 6.438}, "sites": [["Ce", "1a", 0, 0, 0], ["Cu", "2d", "1/3", "2/3", 0.3688], ["P", "2d", "1/3", "2/3", 0.7355]], "relaxed_in": "r²SCAN", "starting_structure": "a calculated one from the Alexandria database"}, "values": {"mean_charges_e": {"Ce": 1.63, "Cu": 0.27, "P": -1.08}, "mean_basin_volumes_Å3": {"Ce": 18.7, "Cu": 13.3, "P": 20.7}}, "ground_state": {"method": "r²SCAN", "program": "our DFT code", "energy_above_hull_meV_per_atom": 13, "magnetic_order": "none"}, "notes_on_the_results": {"notes": ["The remaining notes are on the crystal's structure and ground state.", "The crystal lies 13 meV per atom above another structure of this formula, one from our own calculations in space group Pnma.", "In r²SCAN, a gap as narrow as this crystal's is often half the real one, or less.", "Its Ce comes out tetravalent, with no moment, which is doubtful in a compound without N, O, F or Cl: in our tests Ce was trivalent in all 30 such compounds that had a gap and a measured structure, though most of their formulas ask for that. So the real crystal, if it exists, may have moments on Ce, and then a narrower gap or none, whatever the method's usual error."]}, "run_times": {"this_property": ["Our DFT code, r²SCAN single point with Bader charges (5 atoms, 450 k-points): 23 s on 4 vCPUs (Intel Xeon)."]}}